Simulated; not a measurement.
{"fragment": "CH3O", "formula": "CH3O", "face": "C54-TiSi₂(111)", "about": "Part of a network of reactions for the thermal atomic layer deposition of TiSi2 on itself. The slab was cut from the crystal at rev-vdW-DF2's lattice (a = 4.805, b = 8.267, c = 8.541 Å), and is 6.9 Å thick, with its lowest 42% of atoms held and Si outermost. In rev-vdW-DF2 it had the lowest surface energy of 26 endings of 9 low-index faces that aren't polar, each in its smallest cell, at chemical potentials midway between those of the film's equilibria with its two neighbouring solids. In rev-vdW-DF2's tests of this slab with Cl, CO and an adatom, a finer k-mesh than the energies' moved an energy of adsorption by up to 0.01 eV (1.1%), a wider cell (where the site was the same) by 0.006 eV (0.5%), and more held layers by 0.04 eV (3.5%), where the percentages are of those energies' mean size. The film is taken to be this form of the crystal, though it may grow in another, or be amorphous.", "method": "Plane-wave PAW DFT. rev-vdW-DF2 made the structures and vibrations, from starts that learned potentials proposed, and r²SCAN+rVV10, optB88-vdW and RPBE are single points on those structures. optB88-vdW is close kin to rev-vdW-DF2, so their agreement shows little, and RPBE has no dispersion, so it binds large fragments too weakly. A star marks what is adsorbed. Each fragment is alone in its cell on a clean face, where a film that grows is crowded and rough. Energies are electronic, with no zero-point energy unless they say so. The slab is Ti24Si48, with its lowest 30 atoms held, in a cell of 1.36 nm² by 25 Å, with a dipole correction. Its k-mesh is 2×2 shifted for structures and 3×3 for energies, which are extrapolated from a Gaussian smearing of 0.2 eV. Each energy had a search for lower electronic states. rev-vdW-DF2's also tested for a magnet, and the other methods have spin only where it found one. Free molecules and solids were relaxed in rev-vdW-DF2 too, in cells and meshes of their own, and each method has one cutoff for them and the slab. Atoms count as bonded within 1.22 times the sum of their covalent radii plus 0.1 Å, and hollows of different stacking aren't told apart. Wavenumbers are with the slab held still, so by the reduced mass the stretch of a bond to one of its atoms is too low, by up to about half where that atom is much the lighter.", "search": "The learned potential PET-MAD relaxed 40 starts, which were made by docking it at random sites. It then tried 16 changes to the lowest. Another learned potential relaxed 96 more starts. DFT relaxed 5 of the proposed structures.", "known_errors": ["Against 9 binding energies of H, O and small molecules on Ru, Rh and Ir, derived from measurements, the mean absolute error was 0.33 eV (29% of the mean size) in rev-vdW-DF2, 0.49 (43%) in r²SCAN+rVV10, 0.33 (29%) in optB88-vdW and 0.29 (25%) in RPBE. In rev-vdW-DF2, all of them were too strong. RPBE's error is mostly that of NH₃ and two alkanes, which it binds too weakly or not at all. In rev-vdW-DF2, 7 differences between them of over 0.2 eV (0.61 on average) were 25% off, and 100% had the right sign. So rev-vdW-DF2 missed our pass mark (0.2 eV and 25%, with differences under 50% off and 85% right in sign). Trends between faces are barely tested. No measured case had a halogen, a precursor or a large ligand, or was on Mo or a compound.", "A random 75 early fragments were searched again, about three times as hard and from another seed. In rev-vdW-DF2 that found a state over 0.1 eV lower (3% of a mean formation energy) in 6 of them, by at most 0.8 eV. The larger ones among them had had about 50 to 65 starts on PET-MAD, where later ones have 112."], "first_starts_that_became_something_else_on_PET-MAD": {"HCHO* + H*": 1}, "formation_energy_eV": {"reaction": "CH4(g) + H2O(g) → CH3O* + 1.5 H2(g)", "rev-vdW-DF2": 0.12, "r²SCAN+rVV10": 0.17, "optB88-vdW": 0.04, "RPBE": 0.86, "range": "0.82 eV, 276% of their mean size (0.13 eV without RPBE)", "signs": "agree"}, "in_rev-vdW-DF2": {"bonded": "O to 1 Si and 1 Ti", "bonds_to_the_slab_Å": {"O5–Si(s)": [1.72], "O5–Ti(s)": [2.22]}, "own_bonds_Å": {"C1–H2": 1.1, "C1–H3": 1.1, "C1–H4": 1.1, "C1–O5": 1.45}, "bader_charge_e": -0.83, "bader_charges_e": {"C1": 0.44, "H2": 0.03, "H3": 0.04, "H4": 0.03, "O5": -1.36}, "work_function_eV": {"clean": 4.68, "with_it": 4.32}, "d_band_centre_of_the_bonded_atoms_when_clean_eV": 1.13, "largest_move_of_a_slab_atom_Å": 0.4, "wavenumbers_cm-1": "89 115 139 209 272 470 969 1125 1143 1412 1429 1433 2931 3008 3038", "poses_and_their_eV_above_it_on_the_structures_mesh": [["O to 1 Si and 1 Ti", 0.0], ["O to 1 Si and 1 Ti", 0.12], ["O to 1 Si and 1 Ti", 0.17], ["O to 1 Si", 0.2]], "structure_Å": "C1 0.00 0.00 2.06; H2 -0.86 0.57 1.66; H3 0.74 0.69 2.48; H4 -0.33 -0.72 2.82; O5 0.66 -0.72 0.99; Ti(s) 1.46 0.05 -0.94; Si(s) -0.03 -1.96 0.03"}, "run_times": ["a search for a fragment's poses with the learned potential PET-MAD (77 atoms): 127 s on 16 vCPUs (AMD EPYC).", "relaxations with a learned potential, and not DFT (77 atoms): 15 s on one shared H100.", "rev-vdW-DF2 relaxation of a slab, 6 runs (72 to 77 atoms): 25 to 575 s each on 16 vCPUs (AMD EPYC, Intel Xeon).", "rev-vdW-DF2 single point on a slab, with a search for lower electronic states, 3 runs (72 to 77 atoms): 14 to 272 s each on 16 vCPUs (AMD EPYC).", "r²SCAN+rVV10 single point on a slab, with a search for lower electronic states, 2 runs (72 to 77 atoms): 85 to 98 s each on 16 vCPUs (AMD EPYC).", "optB88-vdW single point on a slab, with a search for lower electronic states, 2 runs (72 to 77 atoms): 27 to 46 s each on 16 vCPUs (AMD EPYC).", "RPBE single point on a slab, with a search for lower electronic states, 2 runs (72 to 77 atoms): 19 to 60 s each on 16 vCPUs (AMD EPYC, Intel Xeon).", "rev-vdW-DF2 force constants of an adsorbate by finite differences in the DFT code (77 atoms): 575 s on 16 vCPUs (AMD EPYC)."]}